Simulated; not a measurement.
{"formula": "Mn2Co3Zn3", "space_group": "Pmmm", "property": "Bader charges", "method": {"name": "r²SCAN, with Bader's analysis of the density", "program": "our DFT code", "known_error": "In our tests on over 100 crystals, our DFT code's and VASP's mean charges of an element differed by 0.01 e in the median, and by about 0.3 e at most, in perchlorates, where our DFT code's match a calculation with all the electrons."}, "notes": ["Sites are numbered by element in the order of the structure's list, and are given only where an element's atoms differ by 0.05 e or more.", "A Bader charge is not an oxidation state: in a salt it's usually smaller, and in an alloy it also counts how the atoms share the space.", "Our own script averages the atoms' charges, and gives any maximum of the density on a bond between two like atoms of a non-metal or metalloid to those atoms.", "Electrons between the atoms, as in an electride, count as an atom's unless the density has a maximum there.", "The remaining notes are on the crystal's structure and ground state.", "r²SCAN puts the magnetic metals Cr, Fe and Co too low in energy beside many of their compounds, so one that has been made can seem unstable, most of all where that element is among its competing phases.", "r²SCAN can give a metal moments that are too large, or that the real one lacks, and can choose the wrong order."], "values": {"mean_charges_e": {"Mn": 0.47, "Co": -0.22, "Zn": -0.1}, "charges_of_unlike_sites_e": {"Co1": -0.18, "Co2": -0.27, "Co3": -0.2, "Zn1": -0.03, "Zn2": -0.14}, "mean_basin_volumes_Å3": {"Mn": 11.4, "Co": 12.8, "Zn": 12.7}}, "structure": {"cell": {"a": 3.464, "b": 3.779, "c": 7.59}, "sites": [["Mn", "2q", 0, 0, 0.2455], ["Co", "1b", 0.5, 0, 0], ["Co", "1d", 0.5, 0, 0.5], ["Co", "1e", 0, 0.5, 0], ["Zn", "1g", 0, 0.5, 0.5], ["Zn", "2t", 0.5, 0.5, 0.2446]], "relaxed_in": "r²SCAN", "starting_structure": "a calculated one from the Alexandria database"}, "ground_state": {"method": "r²SCAN", "program": "our DFT code", "energy_above_hull_meV_per_atom": 35, "magnetic_order": "ferromagnetic"}, "run_times": {"this_property": ["Our DFT code, r²SCAN single point with Bader charges (8 atoms, 880 k-points, spin-polarised): 34 s on 16 vCPUs (AMD EPYC)."]}}